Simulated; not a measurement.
{"formula": "VIr4Ga3", "space_group": "I4/mmm", "property": "magnetocrystalline anisotropy and orbital moments", "method": {"name": "r²SCAN with spin–orbit coupling, in the projected form, by second variation, summed by tetrahedra", "program": "dft", "known_error": "On 20 ferromagnetic metals in our tests, given their measured structures and orders, it had the measured easy direction for 16 and the anisotropy constant within a factor of two for 10, but another order can reverse its sign. r²SCAN has no unique form for spins that can tilt. On 60 random magnets with small cells, in the DFT code but with smearing, older PAW data and coarser k-meshes, the spin–orbit part in its multicollinear form, which we trust less, differed from the projected form's by a median of 21%, and had the other sign for 6. In the projected form, second variation came within 10% of self-consistent runs for 56 of the 58 of those that had both."}, "notes": ["With so heavy an element, second variation can be a third off a self-consistent result.", "The anisotropy is for 0 K, and includes the dipolar energy. We haven't tested the orbital moments against measurements."], "caution": "The crystal's structure or ground state is in some doubt; see the notes after the results.", "values": {"anisotropy_constant_MJ_per_m3": 0.21, "anisotropy_energy_meV_per_magnetic_atom": 0.14, "easy_axis": "c", "direction_is_clear_of_the_k_point_error": true, "orbital_moments_μB": {"spins along c": {"V": 0.025, "Ir": 0.003}, "spins along a": {"V": -0.001, "Ir": 0.007}}}, "structure": {"cell": {"a": 4.024, "c": 13.728}, "sites": [["V", "2a", 0, 0, 0], ["Ir", "8g", 0, 0.5, 0.1228], ["Ga", "2b", 0, 0, 0.5], ["Ga", "4e", 0, 0, 0.2522]], "relaxed_in": "r²SCAN", "starting_structure": "a calculated one from the Alexandria database"}, "ground_state": {"method": "r²SCAN", "program": "dft", "energy_above_hull_meV_per_atom": 52, "magnetic_order": "ferromagnetic", "kind_of_order_is_decided_in_this_method": false}, "notes_on_the_results": {"notes": ["Spin–orbit coupling is added to the collinear state by second variation. In r²SCAN the spin moments within atomic spheres are V 0.21 μB.", "The easy axis is c. Spins at right angles to it, along a, cost 0.144 meV per magnetic atom more, so K = 0.208 MJ/m³, to within about 0.012 from the k-points and how they are summed.", "In meV per magnetic atom, the energy along a less that along c is made of +0.146 from spin–orbit coupling in second variation with smearing, −0.002 from removing the smearing and +0.000 from the dipolar fields between the atoms (without a sample's shape). Half the change in each element's spin–orbit energy is V −0.016, Ir +0.145, Ga +0.000. That splits what two elements cause together equally between them, and would add up to the first part if second order were exact.", "Orbital moments are means over a site's atoms, projected on orthogonalised (Löwdin) atomic orbitals, in second variation, and positive where parallel to the atom's spin.", "The dipolar part is summed over the spin density of the run without spin–orbit coupling. It leaves out each atom's field on itself, taking an atom to be all the points that lie nearest to it.", "In its projected form, r²SCAN sees the spin density only along the direction that is being tested, so a tilt of the spins away from that direction has no exchange field.", "The finest k-mesh has 3,888 points. The directions' energies are summed on it by tetrahedra, which have no smearing but converge more slowly with the k-mesh. The density, the spin and orbital moments and the elements' shares have a Gaussian smearing of 0.1 eV. The PAW data and the cutoff, of 627 eV, are the defaults of the DFT code.", "The remaining notes are on the crystal's structure and ground state.", "The magnetic order is undecided, since the lowest states are too close to rank with confidence. DFT often gives a metal weak moments that the real one lacks, so this one's may not be real.", "Spin–orbit coupling takes the ground state's largest spin moment from 0.35 to 0.24 μB."]}, "run_times": {"this_property": ["r²SCAN single point (8 atoms, 486 k-points, spin-polarised): 29 s on 4 vCPUs (Intel Xeon).", "NumPy and SciPy, dipolar sum over the spin density: 4 s on 4 vCPUs (Intel Xeon).", "r²SCAN single point with force-theorem magnetic anisotropy, continued from the converged state (8 atoms, 486 k-points, 3,888-point k-mesh for the non-self-consistent bands, spin-polarised): 3.4 min on 4 vCPUs (Intel Xeon).", "Together these used 16 vCPU-minutes."]}}